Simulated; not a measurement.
{"formula": "NaRe2O2Cl6", "space_group": "Immm", "property": "plasma frequency and Fermi velocity", "method": {"name": "r²SCAN+rVV10", "program": "The DFT code and BoltzTraP2 26.3.1", "known_error": "In our tests on 28 metals, its plasma frequencies missed the measured ones by 13% in the median and were mostly too high, most of all in the magnets Fe and FeSn, at 1.7 and 2.6 times the measured."}, "notes": ["BoltzTraP2 interpolated the bands from 476 irreducible k-points. The sums over the Fermi surface are at 300 K, without spin–orbit coupling. The plasma frequency is Drude's, unscreened. All electrons are taken to have one mean free path λ, which isn't calculated. Correlations that make electrons heavier are left out."], "caution": "Some of these results are doubtful; see the notes after them.", "structure": {"cell": {"a": 3.709, "b": 9.716, "c": 12.05}, "sites": [["Na", "2a", 0, 0, 0], ["Re", "4h", 0, 0.1437, 0.5], ["O", "4g", 0, 0.3565, 0], ["Cl", "4i", 0, 0, 0.3407], ["Cl", "8l", 0, 0.3258, 0.3687]], "relaxed_in": "r²SCAN+rVV10", "starting_structure": "a calculated one from the Open Quantum Materials Database"}, "values": {"plasma_frequency_eV": 3.44, "rms_fermi_velocity_1e5_m_per_s": 6.67, "resistivity_times_mean_free_path_1e-16_ohm_m2": 28.3, "lowest_plasma_frequency_eV": 0.1, "highest_plasma_frequency_eV": 5.95, "resistivity_times_mean_free_path_along_best_axis_1e-16_ohm_m2": 9.45, "resistivity_times_mean_free_path_along_worst_axis_1e-16_ohm_m2": null}, "ground_state": {"method": "r²SCAN+rVV10", "program": "dft", "energy_above_hull_meV_per_atom": 3, "magnetic_order": "none"}, "notes_on_the_results": {"notes": ["The plasma frequency is 5.95 eV along a, 0.15 along b and 0.10 along c, with a root mean square of 3.44. On their own k-mesh, these sums have 0.20 states per eV and atom at the Fermi level.", "The resistivity times λ is 9.45 × 10⁻¹⁶ Ω m² along a, 14000 along b and 27000 along c, with a harmonic mean of 28.3. A product of over 999 isn't given as a value, since it is only rough, and the k-mesh's noise can make it far too low.", "A plasma frequency under 0.2 eV may be mostly the k-mesh's noise.", "Its free electrons move almost only along one direction. Such a metal often opens a gap by a Peierls distortion, which needs a larger cell or less symmetry than the relaxation allows."]}, "run_times": {"this_property": ["r²SCAN+rVV10 single point with band energies, 5 runs (11 atoms, 192 k-points): from 12 s (bands at 320 k-points) to 24 s (bands at 476 k-points) on 16 vCPUs (Intel Xeon), summing to 83 s.", "BoltzTraP2, band interpolation and Boltzmann transport, 3 runs (11 atoms, 4 bands): from 3 s (72 irreducible k-points) to 4 s (176 irreducible k-points) on 4 vCPUs (AMD EPYC), summing to 10 s.", "Together these used 23 vCPU-minutes."]}}